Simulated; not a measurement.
{"material": "amorphous SiO₂/largely crystalline HfO₂ with an oxide layer of 75% Ba and 25% Ti", "family": "dipole layers between amorphous silica and largely crystalline hafnia", "design": {"dopant": "Ba", "codopant": "Ti", "share": 25}, "added_cations_1e14_per_cm2": {"Ba": 5.44, "Ti": 1.81}, "method": "Learned potentials made this structure. NEP89 quenched the two films, and PET-MAD relaxed them, and then, with every mass set to 25 u, melted the middle of the stack at 5000 K, held it at 3200 K for 4.5 ps, cooled it to 1400 K in 9 ps and then to 100 K, and relaxed it. r²SCAN at 500 eV (PAW, Γ point, dipole correction) then relaxed it for up to 12 steps, towards 0.12 eV/Å. Atoms tagged 0 stayed where the potentials put them, and those tagged 2 moved as one body. The undoped stacks' and crystalline oxides' values were calculated beforehand in the DFT code, with the same PAW files. A threshold shift is the vacuum step of a blank, which is the same stack with a layer of HfO₂, less this stack's.", "check_against_measurements": "This method missed its check: for six elements, differences between mean shifts were 0.32 V off, where 0.25 was allowed and predicting no change gives 0.44. That supports a large change's direction, and not its size. The other quantities are unchecked. No measured shift was compared for Ba. Measured with Ti alone, in other stacks: about +0.25 V for 1 nm of its oxide (Maeng et al., Applied Physics Letters 96, 082905, 2010).", "limits": "There is no silicon channel, gate metal or fixed charge, and the layer was put at the interface by hand. The potentials have no explicit long-range electrostatics. PET-MAD's energies favour large dipoles more than r²SCAN's do, so it probably exaggerates differences between layers. The slab's free faces can set its gap. The melt's height is fixed by an assumed volume for each oxide, which the added thickness mostly repeats.", "note": "This is one small glass. Its step scatters from glass to glass by 0.6 to 1.2 V, depending on the layer, so only the mean of many is a prediction. A state's shares are as the DFT code divides it among the atoms, and another division would give other shares.", "zero_of_the_shifts": "The blank only adds HfO₂ to HfO₂, which should shift nothing, yet its vacuum step lies 0.26 ± 0.05 V from that of the stack with no layer, for an unknown cause. So the zero of these shifts is unsure by about that much, and those from the blank were mostly more negative than the measured ones.", "threshold_shift_of_all_cells_V": {"mean": -1.033, "standard_error": 0.081, "cells": 127, "mean_from_the_stack_with_no_layer": -0.768}, "r2SCAN": {"vacuum_step_hafnia_less_silica_eV": -0.101, "slab_gap_eV": 3.306, "highest_filled_state_shares": {"O": 0.94, "Si": 0.0, "Hf": 0.05, "Ti": 0.0, "Ba": 0.0}, "lowest_empty_state_shares": {"O": 0.24, "Si": 0.01, "Hf": 0.02, "Ti": 0.73, "Ba": 0.01}, "threshold_shift_V": -1.001, "largest_force_left_eV_per_angstrom": 0.1, "dopants": {"Ba": {"effective_coordination_number": 6.38, "oxygen_bond_angstrom": 2.749, "share_of_its_oxygens_on_Si": 0.28, "share_of_its_oxygens_on_Hf": 0.69}, "Ti": {"effective_coordination_number": 4.06, "oxygen_bond_angstrom": 1.848, "share_of_its_oxygens_on_Si": 0.22, "share_of_its_oxygens_on_Hf": 0.67}}, "Si_O_Si_bridges": 45, "oxygens_on_one_Si": 6, "O_O_bonds": 0}, "structure_from_the_learned_potentials": {"cell_angstrom": [10.5, 10.5, 29.0], "elements": "O Si O Si O O Si Si O Si O Si O O O O Si O O O O Si Si O O O Si O O O O O Si O O O O Si O O O O Si O O Si Si Si O O O Si O O Si O O O O O O Si Si O O O O O Si Si Si Si O O O O O Hf O Hf O Hf O O O O Hf O O O Hf O O O Hf Hf O O O O O Hf O O O Hf O O O O O Hf Hf Hf Hf Hf Hf O O Hf O O O O Hf Hf O Hf O O Hf O Hf O O O O Hf Hf Hf O O O O Ti O Ti Ba Ba O O O Ba O Ba O O O Ba O Ba O", "tags": "110001111000001110101000011001101010100010010100000011001001111111111100121211121111221212211211111221221222122112122122212212122222111122121211111111111111111111", "positions_angstrom": [[1.908, 10.363, 12.85], [6.846, 3.849, 11.208], [5.775, 4.204, 5.279], [0.482, 7.724, 5.923], [7.397, 4.171, 7.289], [3.03, 3.639, 9.647], [6.175, 1.024, 10.156], [1.758, 7.085, 11.926], [6.975, 4.564, 12.707], [7.151, 4.893, 5.843], [1.87, 5.605, 8.158], [2.647, 4.184, 8.168], [4.549, 8.046, 6.181], [10.038, 4.964, 7.154], [6.84, 2.353, 9.358], [6.982, 5.005, 10.027], [6.387, 6.455, 9.557], [0.224, 9.252, 5.378], [7.534, 7.669, 9.518], [6.677, 8.81, 7.294], [4.58, 1.323, 9.85], [1.114, 0.074, 5.831], [10.056, 5.0, 5.523], [2.691, 8.866, 8.084], [0.391, 0.531, 7.199], [0.888, 7.318, 13.293], [3.907, 2.633, 10.553], [0.072, 7.45, 7.498], [1.223, 1.496, 5.05], [10.119, 6.077, 9.601], [0.114, 1.464, 11.773], [8.544, 4.627, 5.019], [2.487, 9.092, 9.716], [0.797, 4.043, 5.043], [2.81, 2.009, 11.611], [3.434, 2.932, 5.334], [6.751, 10.188, 9.461], [5.918, 7.465, 6.812], [4.088, 4.281, 7.433], [10.306, 6.548, 5.041], [5.435, 8.687, 12.637], [8.363, 1.619, 7.384], [0.286, 5.98, 8.179], [10.496, 3.658, 10.395], [2.669, 10.062, 5.884], [8.242, 5.522, 13.171], [9.507, 0.617, 8.007], [7.537, 9.067, 8.639], [5.611, 6.534, 8.104], [2.092, 7.518, 5.871], [8.942, 9.605, 8.111], [4.738, 3.371, 6.237], [8.25, 2.918, 11.297], [9.626, 1.276, 9.494], [7.131, 2.637, 7.774], [1.788, 3.089, 7.296], [9.174, 5.658, 11.836], [5.706, 2.26, 7.007], [6.842, 6.506, 5.875], [7.674, 6.887, 13.733], [3.939, 8.965, 10.444], [9.664, 2.308, 10.735], [4.572, 7.946, 11.555], [5.349, 6.785, 10.74], [5.212, 3.393, 11.27], [1.581, 7.97, 10.557], [6.499, 0.884, 11.695], [1.804, 0.022, 10.134], [1.626, 0.796, 11.602], [10.38, 5.181, 10.898], [1.808, 2.898, 5.659], [3.081, 8.616, 6.518], [0.348, 9.521, 18.285], [2.034, 9.014, 23.977], [4.413, 3.1, 19.738], [5.534, 9.012, 23.973], [5.477, 10.424, 20.375], [0.092, 8.374, 19.854], [7.145, 9.3, 17.647], [3.784, 2.615, 23.54], [5.843, 7.933, 19.829], [3.687, 8.599, 19.974], [3.217, 4.616, 17.478], [3.418, 2.232, 15.458], [3.787, 4.084, 22.149], [7.286, 4.083, 22.158], [7.206, 6.334, 19.779], [2.042, 6.571, 23.922], [3.394, 7.01, 18.481], [0.283, 4.087, 22.161], [7.283, 2.61, 23.544], [0.678, 4.345, 17.66], [3.976, 9.62, 18.222], [9.033, 6.57, 23.929], [3.838, 4.918, 19.399], [10.294, 0.981, 18.47], [2.499, 10.466, 20.293], [5.588, 1.278, 18.152], [2.052, 4.891, 20.277], [2.037, 3.763, 23.969], [7.288, 1.358, 21.958], [4.317, 0.854, 16.683], [3.792, 6.613, 21.963], [0.276, 1.361, 21.963], [9.341, 4.944, 14.258], [5.536, 5.202, 22.446], [0.281, 9.333, 22.164], [7.287, 6.611, 21.967], [8.532, 7.869, 19.628], [3.782, 9.332, 22.157], [9.032, 3.762, 23.977], [0.168, 4.554, 19.615], [1.99, 2.986, 16.648], [3.785, 7.864, 23.55], [1.682, 6.141, 17.32], [0.284, 7.866, 23.557], [9.034, 5.203, 22.453], [1.92, 8.001, 20.448], [5.535, 1.319, 23.909], [7.284, 7.863, 23.554], [3.783, 1.358, 21.958], [9.045, 10.319, 20.196], [7.286, 9.33, 22.159], [5.535, 6.568, 23.923], [7.559, 0.24, 16.395], [0.282, 2.615, 23.547], [10.246, 2.643, 19.539], [5.535, 10.446, 22.44], [0.286, 6.613, 21.972], [9.032, 9.014, 23.981], [2.032, 10.45, 22.446], [5.531, 3.761, 23.97], [7.2, 9.461, 19.613], [0.12, 6.799, 15.969], [2.88, 1.726, 17.99], [8.884, 5.122, 20.337], [2.032, 1.323, 23.914], [9.032, 10.45, 22.447], [3.982, 1.2, 19.661], [2.037, 5.203, 22.447], [7.169, 5.402, 18.107], [9.03, 1.32, 23.92], [0.596, 1.546, 16.705], [5.569, 5.278, 20.361], [0.438, 5.852, 14.521], [1.314, 5.544, 11.576], [4.009, 8.201, 16.812], [7.916, 9.251, 12.644], [7.988, 7.074, 16.393], [0.362, 6.619, 18.789], [3.669, 9.718, 15.693], [8.671, 9.813, 15.111], [7.202, 2.915, 19.483], [3.341, 7.118, 12.326], [0.958, 9.573, 15.212], [2.667, 7.275, 15.939], [5.37, 7.346, 16.137], [1.703, 4.744, 15.169], [4.462, 0.536, 13.322], [8.519, 1.328, 17.73], [4.396, 5.636, 14.599], [5.97, 0.861, 15.444]]}, "structure_after_r2SCAN": {"cell_angstrom": [10.5, 10.5, 29.0], "elements": "O Si O Si O O Si Si O Si O Si O O O O Si O O O O Si Si O O O Si O O O O O Si O O O O Si O O O O Si O O Si Si Si O O O Si O O Si O O O O O O Si Si O O O O O Si Si Si Si O O O O O Hf O Hf O Hf O O O O Hf O O O Hf O O O Hf Hf O O O O O Hf O O O Hf O O O O O Hf Hf Hf Hf Hf Hf O O Hf O O O O Hf Hf O Hf O O Hf O Hf O O O O Hf Hf Hf O O O O Ti O Ti Ba Ba O O O Ba O Ba O O O Ba O Ba O", "tags": "110001111000001110101000011001101010100010010100000011001001111111111100121211121111221212211211111221221222122112122122212212122222111122121211111111111111111111", "positions_angstrom": [[2.016, 10.435, 12.792], [6.915, 3.926, 11.27], [5.775, 4.204, 5.279], [0.482, 7.724, 5.923], [7.397, 4.171, 7.289], [3.085, 3.687, 9.641], [6.222, 1.054, 10.142], [1.791, 7.171, 11.869], [7.086, 4.616, 12.77], [7.151, 4.893, 5.843], [1.87, 5.605, 8.158], [2.647, 4.184, 8.168], [4.549, 8.046, 6.181], [10.038, 4.964, 7.154], [6.87, 2.368, 9.341], [7.005, 5.052, 10.06], [6.392, 6.483, 9.568], [0.224, 9.252, 5.378], [7.552, 7.673, 9.496], [6.677, 8.81, 7.294], [4.624, 1.376, 9.891], [1.114, 0.074, 5.831], [10.056, 5.0, 5.523], [2.691, 8.866, 8.084], [0.391, 0.531, 7.199], [0.893, 7.434, 13.197], [3.968, 2.708, 10.571], [0.072, 7.45, 7.498], [1.223, 1.496, 5.05], [10.102, 6.078, 9.592], [0.164, 1.511, 11.749], [8.544, 4.627, 5.019], [2.513, 9.171, 9.7], [0.797, 4.043, 5.043], [2.837, 2.114, 11.6], [3.434, 2.932, 5.334], [6.744, 10.204, 9.431], [5.918, 7.465, 6.812], [4.088, 4.281, 7.433], [10.306, 6.548, 5.041], [5.466, 8.797, 12.606], [8.363, 1.619, 7.384], [0.286, 5.98, 8.179], [10.572, 3.682, 10.36], [2.669, 10.062, 5.884], [8.347, 5.617, 13.215], [9.507, 0.617, 8.007], [7.537, 9.067, 8.639], [5.611, 6.534, 8.104], [2.092, 7.518, 5.871], [8.942, 9.605, 8.111], [4.738, 3.371, 6.237], [8.304, 2.977, 11.267], [9.647, 1.299, 9.482], [7.131, 2.637, 7.774], [1.788, 3.089, 7.296], [9.281, 5.612, 11.88], [5.706, 2.26, 7.007], [6.842, 6.506, 5.875], [7.72, 7.011, 13.635], [3.976, 9.044, 10.395], [9.713, 2.351, 10.713], [4.603, 8.05, 11.53], [5.365, 6.855, 10.742], [5.285, 3.445, 11.298], [1.584, 8.071, 10.517], [6.617, 0.933, 11.66], [1.858, 0.122, 10.086], [1.691, 0.877, 11.568], [10.455, 5.203, 10.888], [1.808, 2.898, 5.659], [3.081, 8.616, 6.518], [0.809, 10.012, 18.18], [2.507, 9.6, 23.839], [4.938, 3.651, 19.547], [6.008, 9.598, 23.835], [5.963, 11.02, 20.224], [0.56, 8.891, 19.774], [7.564, 9.778, 17.557], [4.258, 3.201, 23.401], [6.301, 8.493, 19.741], [4.159, 9.145, 19.867], [3.632, 5.156, 17.311], [3.798, 2.743, 15.325], [4.26, 4.67, 22.01], [7.76, 4.669, 22.019], [7.665, 6.884, 19.664], [2.516, 7.158, 23.784], [3.828, 7.541, 18.364], [0.757, 4.673, 22.023], [7.757, 3.196, 23.406], [1.11, 4.834, 17.595], [4.426, 10.146, 18.09], [9.507, 7.156, 23.791], [4.316, 5.454, 19.241], [10.676, 1.468, 18.365], [2.974, 11.029, 20.166], [6.041, 1.786, 17.904], [2.541, 5.398, 20.127], [2.511, 4.349, 23.831], [7.762, 1.944, 21.82], [4.665, 1.339, 16.54], [4.266, 7.199, 21.825], [0.75, 1.947, 21.825], [9.424, 5.184, 14.381], [6.01, 5.788, 22.307], [0.755, 9.919, 22.025], [7.761, 7.197, 21.828], [8.988, 8.419, 19.55], [4.256, 9.919, 22.018], [9.506, 4.348, 23.839], [0.625, 5.038, 19.554], [2.365, 3.465, 16.535], [4.259, 8.45, 23.412], [2.067, 6.639, 17.276], [0.757, 8.452, 23.419], [9.508, 5.789, 22.315], [2.399, 8.554, 20.34], [6.009, 1.905, 23.771], [7.758, 8.449, 23.415], [4.257, 1.944, 21.819], [9.511, 10.898, 20.05], [7.76, 9.916, 22.021], [6.009, 7.155, 23.785], [7.852, 0.722, 16.293], [0.756, 3.201, 23.409], [10.65, 3.144, 19.407], [6.009, 11.032, 22.302], [0.76, 7.2, 21.833], [9.506, 9.6, 23.843], [2.506, 11.036, 22.308], [6.005, 4.347, 23.832], [7.664, 10.003, 19.514], [0.408, 7.132, 15.948], [3.31, 2.275, 17.889], [9.332, 5.654, 20.197], [2.506, 1.909, 23.776], [9.506, 11.036, 22.309], [4.452, 1.755, 19.523], [2.511, 5.789, 22.309], [7.557, 5.938, 17.994], [9.504, 1.906, 23.782], [0.999, 2.014, 16.593], [6.015, 5.854, 20.232], [0.579, 6.085, 14.542], [1.406, 5.627, 11.472], [4.31, 8.722, 16.699], [7.975, 9.429, 12.701], [8.262, 7.555, 16.242], [0.805, 7.123, 18.761], [3.842, 10.227, 15.612], [8.911, 10.169, 15.046], [7.677, 3.444, 19.325], [3.365, 7.234, 12.279], [1.172, 9.923, 15.24], [2.953, 7.762, 15.853], [5.673, 7.925, 15.978], [1.975, 5.081, 15.02], [4.567, 0.718, 13.271], [8.925, 1.803, 17.562], [4.673, 6.014, 14.592], [6.248, 1.146, 15.23]]}, "run_times": ["melt and quench of 2 cells with the learned potential PET-MAD, 64 runs (162 atoms): 2,388 to 5,431 s each on 4 vCPUs (AMD EPYC, Intel Xeon).", "r²SCAN relaxation, 127 runs (162 atoms): 102 to 823 s each on 16 vCPUs (AMD EPYC, Intel Xeon).", "HSE06 single point, 4 runs (162 atoms): 502 to 1,070 s each on 16 vCPUs (AMD EPYC, Intel Xeon)."]}